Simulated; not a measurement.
{"formula": "ScO2", "space_group": "C2/m", "property": "elastic stiffness", "method": {"name": "r²SCAN, from the stresses under strains of about 1% with the atoms relaxed, at 0 K", "program": "dft", "known_error": "In our tests of r²SCAN on semiconductors and insulators without moments, the bulk modulus was typically 6% from the measured one (167 crystals), and the shear modulus 4%, mostly too high (57)."}, "notes": ["The constants are the independent ones, in Voigt's notation, with x along a and y in the plane of a and b.", "The first three moduli are a polycrystal's, as Hill's means of Reuss's and Voigt's bounds, and they give the sound speeds and the Debye temperature. The hydrostatic bulk modulus is a single crystal's, in the limit of zero pressure. The minimum conductivity is Cahill's estimate of what vibrations alone would carry in the same solid fully disordered, at high temperature, and isn't the crystal's.", "An elastically stable crystal can still have unstable vibrations.", "The remaining notes are on the crystal's structure and ground state.", "The gap in r²SCAN is typically 20 to 30% too narrow, by our tests."], "values": {"bulk_modulus_GPa": 191, "shear_modulus_GPa": 95.0, "young_modulus_GPa": 244, "poisson_ratio": 0.29, "elastically_stable": true, "elastic_constants_GPa": {"C11": 362, "C12": 139, "C13": 138, "C22": 270, "C23": 137, "C33": 277, "C44": 112, "C55": 135, "C66": 86.8, "C15": -47.8, "C25": 19.0, "C35": 2.3, "C46": 14.7}, "density_g_per_cm3": 4.04, "hydrostatic_bulk_modulus_GPa": 190, "bulk_modulus_bounds_GPa": [190, 193], "shear_modulus_bounds_GPa": [90.3, 99.7], "universal_anisotropy_index": 0.54, "bulk_over_shear_modulus": 2.01, "young_moduli_along_x_y_z_GPa": [246, 178, 192], "linear_compressibilities_along_x_y_z_per_TPa": [1.24, 2.06, 1.98], "longitudinal_sound_speed_km_per_s": 8.87, "transverse_sound_speed_km_per_s": 4.85, "mean_sound_speed_km_per_s": 5.41, "debye_temperature_K": 734, "minimum_lattice_thermal_conductivity_W_per_m_K": 2.1}, "structure": {"cell": {"a": 6.569, "b": 3.368, "c": 5.746, "beta": 95.8}, "sites": [["Sc", "4i", 0.1784, 0, 0.2254], ["O", "4i", 0.1426, 0, 0.8536], ["O", "4i", 0.4012, 0, 0.5452]], "relaxed_in": "r²SCAN", "starting_structure": "a calculated one from the Open Quantum Materials Database"}, "ground_state": {"method": "r²SCAN", "program": "dft", "energy_above_hull_meV_per_atom": 77, "magnetic_order": "none"}, "run_times": {"this_property": ["r²SCAN relaxation in a fixed cell for the elastic constants, 8 runs (6 atoms, 300 k-points): from 11 s (4 steps) to 33 s (5 steps) on 4 vCPUs, summing to 2.3 min."]}}